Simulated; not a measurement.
{"formula": "Ba2PtUS6", "space_group": "I4/m", "property": "relaxed structure and formation energy", "method": {"name": "r²SCAN+rVV10", "program": "dft", "known_error": "On compounds of Pa to Cm in our tests, with or without rVV10, it missed over 50 measured formation enthalpies by 0.07 to 0.08 eV per atom and 147 volumes by 2.2% on average. Its competing phases and elements may have used any of our builds. Put on one zero, their energies agreed within 0.13 meV per atom in nine of ten, but about one magnetic run in fifty ended in another state."}, "notes": ["A learned potential took the relaxation's first steps, and DFT finished it. No distortion of lower symmetry was looked for, except any that an order of spins or orbitals brings, so the crystal may be unstable against one.", "The values with spin–orbit coupling rest on a further run, with no atom moved. All the others leave it out. With Pa to Cm we haven't tested the coupling's effect on the formation energy against measurement, and it can differ much between functionals and between programs.", "The hull is built from a list of measured and predicted phases of these elements, in the same method. Most of those were relaxed by a learned potential and then loosely by DFT, which in a few left the potential's cell as it was.", "In our tests the cohesive energies of 22 transition metals missed by 0.4 eV per atom on average, and a compound carries its elements' errors in proportion.", "In our tests the cohesive energies of Th to Cm missed by up to 1 eV per atom.", "A label such as S1 counts that element's sites, in the structure's order.", "The formation energy is relative to bcc Ba, fcc Pt, α-U and orthorhombic S₈.", "Our list of phases has no other structure of this formula, so none was compared.", "Uranium has no stable isotope, so this crystal is radioactive.", "With spin–orbit coupling a gap in r²SCAN+rVV10 is usually too narrow, so it needn't be nearer the real one than the gap without."], "caution": "Some of these results are doubtful; see the notes after them.", "structure": {"cell": {"a": 6.625, "c": 11.276}, "sites": [["Ba", "4d", 0, 0.5, 0.25], ["Pt", "2a", 0, 0, 0], ["U", "2b", 0, 0, 0.5], ["S", "4e", 0, 0, 0.2747], ["S", "8h", 0.171, 0.3049, 0]], "relaxed_in": "r²SCAN+rVV10", "before_relaxation": {"source": "a calculated one from the Alexandria database", "space_group": "I4/m", "cell": {"a": 6.662, "c": 11.499}, "sites": [["Ba", "4d", 0, 0.5, 0.25], ["Pt", "2a", 0, 0, 0], ["U", "2b", 0, 0, 0.5], ["S", "4e", 0, 0, 0.2773], ["S", "8h", 0.17, 0.307, 0]]}}, "values": {"formation_energy_eV_per_atom": -1.62, "energy_above_hull_meV_per_atom": 67, "cohesive_energy_eV_per_atom": 5.12, "band_gap_eV": 0.84, "gap_is_direct": false, "least_direct_gap_eV": 0.88, "density_g_per_cm3": 6.04, "volume_Å3_per_atom": 24.75, "magnetic_order": "none", "formation_energy_with_spin_orbit_eV_per_atom": -1.634, "band_gap_with_spin_orbit_eV": 0.59, "least_direct_gap_with_spin_orbit_eV": 0.65, "dimensions_of_bonding": 3, "is_polar": false, "nearest_neighbours_Å": {"Pt–S": 2.32, "U–S": 2.53, "Ba–S": 3.3}, "neighbours": {"Ba": "8 S (4 at 3.30 and 4 at 3.32 Å) [4 more S at 4.10 Å]", "Pt": "6 S (4 at 2.32 and 2 at 3.10 Å) [PtS₄ square]", "U": "6 S (4 at 2.53 and 2 at 2.54 Å) [US₆ octahedron]", "S1": "1 U at 2.54 Å, 1 Pt at 3.10 Å and 4 Ba at 3.32 Å", "S2": "1 Pt at 2.32 Å, 1 U at 2.53 Å and 2 Ba at 3.30 Å"}, "lowest_mixture_of_other_formulas": [{"formula": "Ba2US4", "space_group": "Pbam", "share_of_atoms": 0.7, "formation_energy_eV_per_atom": -2.22, "structure_is_from": "Alexandria"}, {"formula": "PtS2", "space_group": "P-3m1", "share_of_atoms": 0.3, "formation_energy_eV_per_atom": -0.444, "structure_is_from": "the Materials Project"}], "energy_above_that_mixture_meV_per_atom": 67}, "notes_on_the_results": {"notes": ["Through its 8 S, Ba shares edges with 6 Ba, 4 Pt and 4 U, and corners with 4 Ba. Through its 6 S, Pt shares edges with 8 Ba, and corners with 6 U. Through its 6 S, U shares edges with 8 Ba, and corners with 6 Pt.", "No moments survive from a start with parallel spins.", "The band gap is indirect, from the zone-boundary point k = (0.5, 0, 0.5) to the zone-boundary point k = (0.5, 0.5, 0.5). The least direct gap lies at the zone-boundary point k = (0.5, 0, 0.5). Here k is in the reciprocal axes of the conventional cell.", "Spin–orbit coupling changes the gap by at most a third, and on average narrows the direct gaps by under a third of the least one, so the bands are taken not to be inverted by it.", "At its size, the gap in r²SCAN+rVV10 is typically 20 to 40% too narrow, by our tests, and can be under half the real one."]}, "run_times": {"relaxation_and_ground_state": ["The learned potential PET-OMat, first guess at the structure, which DFT may not use (10 atoms): 9 s on 4 vCPUs (AMD EPYC).", "r²SCAN+rVV10 single point, 4 runs (10 atoms): from 8 s (4×4×4 k-mesh) to 19 s (144 k-points) on 4 vCPUs (Intel Xeon), summing to 62 s.", "r²SCAN+rVV10 relaxation (10 atoms, 75 k-points, 6 steps): 34 s on 16 vCPUs (Intel Xeon).", "r²SCAN+rVV10 single point with band energies, 2 runs (10 atoms, 5×5×5 k-mesh): 10 s (bands at 36 k-points) and 15 s (bands at 81 k-points) on 16 vCPUs (Intel Xeon).", "r²SCAN+rVV10+SOC single point with band energies, 2 runs (10 atoms, 4×4×4 k-mesh): 11 s (bands at 9 k-points) and 11 s (with a search for the band edges over many further k-points) on 16 vCPUs (Intel Xeon).", "Together these used 26 vCPU-minutes."]}}